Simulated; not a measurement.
{"material": "amorphous SiO₂/largely crystalline HfO₂ with an oxide layer of 75% Lu and 25% Ti", "family": "dipole layers between amorphous silica and largely crystalline hafnia", "design": {"dopant": "Lu", "codopant": "Ti", "share": 25}, "added_cations_1e14_per_cm2": {"Lu": 5.44, "Ti": 1.81}, "method": "Learned potentials made this structure. NEP89 quenched the two films, and PET-MAD relaxed them, and then, with every mass set to 25 u, melted the middle of the stack at 5000 K, held it at 3200 K for 4.5 ps, cooled it to 1400 K in 9 ps and then to 100 K, and relaxed it. r²SCAN at 500 eV (PAW, Γ point, dipole correction) then relaxed it for up to 12 steps, towards 0.12 eV/Å. Atoms tagged 0 stayed where the potentials put them, and those tagged 2 moved as one body. The undoped stacks' and crystalline oxides' values were calculated beforehand in the DFT code, with the same PAW files. A threshold shift is the vacuum step of a blank, which is the same stack with a layer of HfO₂, less this stack's.", "check_against_measurements": "This method missed its check: for six elements, differences between mean shifts were 0.32 V off, where 0.25 was allowed and predicting no change gives 0.44. That supports a large change's direction, and not its size. The other quantities are unchecked. No measured shift was compared for Lu. Measured with Ti alone, in other stacks: about +0.25 V for 1 nm of its oxide (Maeng et al., Applied Physics Letters 96, 082905, 2010).", "limits": "There is no silicon channel, gate metal or fixed charge, and the layer was put at the interface by hand. The potentials have no explicit long-range electrostatics. PET-MAD's energies favour large dipoles more than r²SCAN's do, so it probably exaggerates differences between layers. The slab's free faces can set its gap. The melt's height is fixed by an assumed volume for each oxide, which the added thickness mostly repeats.", "note": "This is one small glass. Its step scatters from glass to glass by 0.6 to 1.2 V, depending on the layer, so only the mean of many is a prediction. A state's shares are as the DFT code divides it among the atoms, and another division would give other shares.", "zero_of_the_shifts": "The blank only adds HfO₂ to HfO₂, which should shift nothing, yet its vacuum step lies 0.26 ± 0.05 V from that of the stack with no layer, for an unknown cause. So the zero of these shifts is unsure by about that much, and those from the blank were mostly more negative than the measured ones. This layer's mean shift is negative from the blank and positive from the stack with no layer, so the calculation doesn't show which way it moves a threshold.", "threshold_shift_of_all_cells_V": {"mean": -0.221, "standard_error": 0.071, "cells": 128, "mean_from_the_stack_with_no_layer": 0.044}, "r2SCAN": {"vacuum_step_hafnia_less_silica_eV": -2.858, "slab_gap_eV": 2.385, "highest_filled_state_shares": {"O": 0.96, "Si": 0.04, "Hf": 0.0, "Ti": 0.0, "Lu": 0.01}, "lowest_empty_state_shares": {"O": 0.19, "Si": 0.01, "Hf": 0.03, "Ti": 0.76, "Lu": 0.01}, "threshold_shift_V": 1.314, "largest_force_left_eV_per_angstrom": 0.092, "dopants": {"Lu": {"effective_coordination_number": 5.37, "oxygen_bond_angstrom": 2.22, "share_of_its_oxygens_on_Si": 0.48, "share_of_its_oxygens_on_Hf": 0.55}, "Ti": {"effective_coordination_number": 4.71, "oxygen_bond_angstrom": 1.905, "share_of_its_oxygens_on_Si": 0.27, "share_of_its_oxygens_on_Hf": 0.73}}, "Si_O_Si_bridges": 41, "oxygens_on_one_Si": 15, "O_O_bonds": 0}, "structure_from_the_learned_potentials": {"cell_angstrom": [10.5, 10.5, 29.0], "elements": "O Si Si Si O O O Si O O O O O O O Si O O Si Si O O Si O O Si O O Si O Si O Si O Si O O O Si O O O O O Si Si O O O Si O O O O Si O O Si O O O O O Si O Si O Si Si Si O O O O O Hf O Hf O O Hf Hf Hf Hf Hf O O O Hf O O O O Hf O Hf O O O O O O O O O O O O O Hf O Hf Hf O Hf Hf O O O O Hf Hf O O O Hf O O Hf O Hf Hf Hf O O O Hf O O O O Hf O O O O O O O Ti Lu Lu O O O Ti Lu O Lu O O O O Lu Lu", "tags": "111010100110101011000100100011101000011111101111011010101000010100111010111121111111212121222221221212221222122122211111211122211122221122122121111111111111111111111", "positions_angstrom": [[1.146, 6.17, 13.34], [6.77, 9.941, 10.248], [2.435, 5.472, 13.981], [6.634, 8.382, 7.439], [9.576, 3.791, 12.304], [3.826, 2.789, 8.754], [2.92, 10.398, 11.608], [9.465, 2.589, 8.207], [0.504, 2.255, 7.743], [6.235, 7.039, 13.917], [9.419, 5.132, 14.732], [0.215, 10.23, 7.701], [5.23, 9.698, 10.68], [9.564, 5.928, 6.02], [7.065, 0.997, 10.366], [0.152, 10.073, 6.065], [0.996, 1.378, 12.528], [7.497, 4.198, 10.968], [8.408, 1.641, 5.77], [4.251, 2.934, 7.214], [5.741, 6.997, 7.441], [5.067, 0.478, 12.969], [5.97, 5.375, 7.362], [7.142, 5.053, 6.298], [5.797, 6.114, 11.512], [5.689, 0.572, 6.032], [8.088, 7.968, 6.896], [10.138, 7.206, 8.33], [1.96, 1.179, 11.296], [10.073, 5.207, 10.162], [5.901, 4.838, 10.432], [8.391, 1.663, 7.405], [3.869, 3.413, 10.231], [6.766, 9.087, 8.881], [2.854, 0.858, 6.078], [1.548, 0.157, 5.406], [4.211, 0.313, 5.362], [1.204, 0.837, 9.908], [9.765, 6.76, 9.824], [9.771, 2.509, 14.522], [5.317, 3.263, 11.043], [4.346, 8.315, 12.649], [4.145, 4.992, 10.049], [4.683, 4.481, 6.915], [8.77, 8.042, 11.512], [4.349, 9.794, 11.989], [2.9, 5.168, 17.988], [9.37, 2.69, 9.842], [3.076, 2.492, 6.153], [4.7, 0.667, 14.594], [7.81, 9.3, 11.35], [6.43, 4.784, 8.798], [10.3, 7.947, 10.842], [9.149, 4.119, 7.81], [5.094, 6.819, 12.81], [2.651, 0.53, 7.688], [3.846, 5.884, 13.334], [9.586, 7.378, 6.797], [9.504, 0.503, 5.372], [8.792, 3.213, 5.371], [6.974, 1.133, 5.182], [2.778, 2.603, 11.098], [6.045, 9.573, 6.526], [9.033, 3.857, 13.831], [5.433, 1.809, 7.069], [8.686, 4.574, 6.317], [8.987, 7.72, 13.078], [8.709, 1.247, 14.85], [9.105, 4.032, 10.752], [1.196, 0.878, 8.322], [7.992, 1.816, 16.23], [10.424, 8.464, 5.899], [8.352, 2.559, 20.053], [10.199, 2.478, 18.227], [9.648, 0.01, 15.296], [10.143, 6.952, 14.429], [10.167, 1.274, 22.003], [3.203, 3.97, 19.737], [4.668, 4.59, 16.318], [8.415, 5.144, 19.767], [5.029, 1.254, 18.711], [10.198, 4.015, 19.639], [10.324, 9.21, 19.713], [6.496, 8.971, 19.664], [6.667, 5.053, 23.392], [1.467, 2.649, 20.067], [4.918, 9.005, 23.756], [1.271, 10.402, 16.899], [4.918, 7.637, 22.286], [2.48, 3.826, 14.251], [3.163, 3.802, 21.806], [6.667, 6.521, 21.997], [10.17, 3.802, 21.809], [10.166, 5.051, 23.395], [3.165, 1.273, 22.001], [8.354, 1.518, 18.223], [4.914, 3.756, 23.756], [1.42, 9.002, 23.758], [7.744, 0.916, 13.659], [10.166, 6.521, 22.002], [8.824, 7.792, 16.037], [1.419, 3.755, 23.768], [1.416, 0.944, 23.818], [8.417, 0.948, 23.817], [10.341, 5.365, 18.066], [8.413, 6.2, 23.815], [6.674, 3.8, 21.809], [4.918, 0.946, 23.81], [4.973, 2.66, 20.221], [4.918, 2.387, 22.285], [6.674, 9.05, 21.803], [1.549, 1.506, 18.177], [1.416, 7.636, 22.283], [1.416, 6.198, 23.816], [8.418, 7.638, 22.284], [1.439, 6.528, 18.569], [3.383, 2.516, 18.298], [0.951, 8.277, 15.44], [5.317, 9.934, 15.453], [1.431, 7.878, 20.182], [10.167, 10.298, 23.389], [3.226, 9.196, 19.653], [1.484, 10.417, 19.625], [4.669, 7.465, 16.166], [3.169, 6.522, 22.001], [6.669, 10.302, 23.388], [10.169, 9.051, 21.802], [10.483, 7.995, 18.097], [6.699, 4.091, 19.624], [4.884, 10.382, 20.145], [1.416, 2.389, 22.292], [8.419, 2.391, 22.29], [3.166, 10.298, 23.388], [8.422, 3.756, 23.767], [4.85, 7.863, 20.127], [6.506, 2.69, 18.105], [3.166, 5.051, 23.393], [6.671, 1.273, 21.998], [6.82, 0.148, 18.546], [4.919, 6.198, 23.818], [8.42, 9.005, 23.759], [4.964, 6.219, 17.659], [3.166, 9.05, 21.801], [6.54, 7.783, 17.996], [3.084, 0.409, 14.758], [3.68, 10.412, 17.936], [8.222, 6.931, 10.398], [5.128, 2.105, 15.132], [2.257, 5.807, 15.62], [10.35, 9.282, 16.479], [1.481, 1.877, 14.444], [6.573, 8.225, 15.529], [1.452, 5.169, 20.06], [4.956, 5.137, 19.545], [2.98, 7.849, 18.102], [2.868, 4.178, 16.256], [8.511, 6.653, 18.078], [1.719, 2.719, 16.476], [6.472, 3.503, 15.892], [9.455, 10.341, 18.296], [7.437, 3.615, 13.937], [6.834, 5.249, 17.576], [8.428, 8.157, 20.017], [6.798, 2.066, 12.109], [3.199, 9.12, 16.199]]}, "structure_after_r2SCAN": {"cell_angstrom": [10.5, 10.5, 29.0], "elements": "O Si Si Si O O O Si O O O O O O O Si O O Si Si O O Si O O Si O O Si O Si O Si O Si O O O Si O O O O O Si Si O O O Si O O O O Si O O Si O O O O O Si O Si O Si Si Si O O O O O Hf O Hf O O Hf Hf Hf Hf Hf O O O Hf O O O O Hf O Hf O O O O O O O O O O O O O Hf O Hf Hf O Hf Hf O O O O Hf Hf O O O Hf O O Hf O Hf Hf Hf O O O Hf O O O O Hf O O O O O O O Ti Lu Lu O O O Ti Lu O Lu O O O O Lu Lu", "tags": "111010100110101011000100100011101000011111101111011010101000010100111010111121111111212121222221221212221222122122211111211122211122221122122121111111111111111111111", "positions_angstrom": [[1.173, 6.059, 13.231], [6.776, 9.913, 10.246], [2.46, 5.38, 13.887], [6.634, 8.382, 7.439], [9.594, 3.716, 12.283], [3.826, 2.789, 8.754], [2.918, 10.355, 11.604], [9.465, 2.589, 8.207], [0.504, 2.255, 7.743], [6.253, 6.955, 13.868], [9.544, 4.999, 14.723], [0.215, 10.23, 7.701], [5.231, 9.688, 10.665], [9.564, 5.928, 6.02], [7.104, 0.962, 10.337], [0.152, 10.073, 6.065], [0.989, 1.319, 12.503], [7.515, 4.194, 10.964], [8.408, 1.641, 5.77], [4.251, 2.934, 7.214], [5.741, 6.997, 7.441], [5.078, 0.429, 12.956], [5.97, 5.375, 7.362], [7.142, 5.053, 6.298], [5.816, 6.122, 11.457], [5.689, 0.572, 6.032], [8.088, 7.968, 6.896], [10.138, 7.206, 8.33], [1.972, 1.144, 11.279], [10.106, 5.199, 10.184], [5.899, 4.828, 10.409], [8.391, 1.663, 7.405], [3.875, 3.389, 10.233], [6.766, 9.087, 8.881], [2.854, 0.858, 6.078], [1.548, 0.157, 5.406], [4.211, 0.313, 5.362], [1.207, 0.822, 9.904], [9.784, 6.746, 9.814], [9.811, 2.367, 14.48], [5.338, 3.238, 11.019], [4.359, 8.282, 12.642], [4.14, 4.968, 10.075], [4.683, 4.481, 6.915], [8.742, 7.986, 11.484], [4.354, 9.762, 11.97], [2.994, 5.001, 17.884], [9.374, 2.678, 9.84], [3.076, 2.492, 6.153], [4.724, 0.566, 14.572], [7.775, 9.243, 11.37], [6.43, 4.784, 8.798], [10.287, 7.925, 10.856], [9.149, 4.119, 7.81], [5.106, 6.784, 12.761], [2.651, 0.53, 7.688], [3.871, 5.823, 13.269], [9.586, 7.378, 6.797], [9.504, 0.503, 5.372], [8.792, 3.213, 5.371], [6.974, 1.133, 5.182], [2.804, 2.559, 11.11], [6.045, 9.573, 6.526], [9.101, 3.747, 13.819], [5.433, 1.809, 7.069], [8.686, 4.574, 6.317], [8.946, 7.58, 13.038], [8.736, 1.101, 14.752], [9.123, 4.024, 10.738], [1.196, 0.878, 8.322], [8.03, 1.64, 16.146], [10.424, 8.464, 5.899], [8.419, 2.348, 19.944], [10.268, 2.255, 18.121], [9.62, -0.182, 15.178], [10.178, 6.832, 14.321], [10.239, 1.063, 21.879], [3.285, 3.787, 19.617], [4.735, 4.502, 16.204], [8.491, 4.933, 19.664], [5.093, 1.052, 18.591], [10.266, 3.805, 19.514], [10.391, 8.992, 19.588], [6.566, 8.766, 19.545], [6.739, 4.842, 23.268], [1.54, 2.442, 19.956], [4.991, 8.794, 23.632], [1.272, 10.271, 16.77], [4.991, 7.426, 22.162], [2.52, 3.73, 14.161], [3.235, 3.591, 21.682], [6.739, 6.309, 21.873], [10.243, 3.591, 21.685], [10.239, 4.84, 23.27], [3.237, 1.062, 21.876], [8.42, 1.313, 18.112], [4.986, 3.544, 23.632], [1.492, 8.79, 23.634], [7.755, 0.846, 13.561], [10.238, 6.31, 21.877], [8.884, 7.642, 15.962], [1.491, 3.544, 23.644], [1.488, 0.733, 23.694], [8.489, 0.737, 23.693], [10.403, 5.161, 17.952], [8.486, 5.988, 23.691], [6.746, 3.589, 21.684], [4.99, 0.735, 23.686], [5.059, 2.447, 20.108], [4.99, 2.176, 22.161], [6.747, 8.839, 21.679], [1.646, 1.318, 18.073], [1.489, 7.425, 22.159], [1.488, 5.987, 23.692], [8.49, 7.427, 22.16], [1.501, 6.318, 18.441], [3.467, 2.324, 18.215], [0.983, 8.145, 15.321], [5.351, 9.83, 15.418], [1.494, 7.66, 20.067], [10.239, 10.087, 23.265], [3.273, 9.003, 19.529], [1.532, 10.208, 19.508], [4.735, 7.347, 16.109], [3.241, 6.311, 21.877], [6.742, 10.09, 23.264], [10.241, 8.84, 21.678], [10.566, 7.805, 17.969], [6.768, 3.897, 19.514], [4.939, 10.17, 20.013], [1.488, 2.178, 22.168], [8.491, 2.18, 22.166], [3.238, 10.087, 23.264], [8.494, 3.545, 23.643], [4.919, 7.654, 19.996], [6.57, 2.494, 18.009], [3.238, 4.839, 23.268], [6.743, 1.061, 21.874], [6.888, -0.047, 18.457], [4.991, 5.987, 23.694], [8.493, 8.794, 23.635], [5.017, 6.069, 17.565], [3.238, 8.839, 21.677], [6.622, 7.607, 17.879], [3.111, 0.279, 14.715], [3.67, 10.255, 17.838], [8.222, 6.902, 10.34], [5.114, 1.99, 15.177], [2.298, 5.702, 15.531], [10.361, 9.118, 16.371], [1.519, 1.75, 14.41], [6.633, 8.134, 15.466], [1.519, 4.959, 19.934], [5.028, 4.938, 19.448], [3.021, 7.675, 17.984], [2.943, 4.057, 16.121], [8.579, 6.46, 17.97], [1.804, 2.615, 16.42], [6.529, 3.368, 15.87], [9.482, 10.117, 18.199], [7.503, 3.541, 13.944], [6.899, 5.059, 17.499], [8.495, 7.934, 19.907], [6.881, 2.09, 12.024], [3.204, 8.956, 16.08]]}, "run_times": ["melt and quench of 2 cells with the learned potential PET-MAD, 64 runs (165 atoms): 2,186 to 5,502 s each on 4 vCPUs (AMD EPYC, Intel Xeon).", "r²SCAN relaxation, 128 runs (165 atoms): 105 to 862 s each on 16 vCPUs (AMD EPYC, Intel Xeon).", "HSE06 single point, 4 runs (165 atoms): 472 to 562 s each on 16 vCPUs (AMD EPYC)."]}